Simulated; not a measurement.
{"formula": "La2MgAl7", "space_group": "P-4m2", "property": "plasma frequency and Fermi velocity", "method": {"name": "r²SCAN", "program": "The DFT code and BoltzTraP2 26.3.1", "known_error": "In our tests on 28 metals, its plasma frequencies missed the measured ones by 13% in the median and were mostly too high, most of all in the magnets Fe and FeSn, at 1.7 and 2.6 times the measured."}, "notes": ["BoltzTraP2 interpolated the bands from 1518 irreducible k-points. The sums over the Fermi surface are at 300 K, without spin–orbit coupling. The plasma frequency is Drude's, unscreened. All electrons are taken to have one mean free path λ, which isn't calculated. Correlations that make electrons heavier are left out."], "structure": {"cell": {"a": 4.384, "c": 11.359}, "sites": [["La", "2g", 0, 0.5, 0.2587], ["Mg", "1a", 0, 0, 0], ["Al", "1b", 0.5, 0.5, 0], ["Al", "1c", 0.5, 0.5, 0.5], ["Al", "1d", 0, 0, 0.5], ["Al", "2g", 0, 0.5, 0.6327], ["Al", "2g", 0, 0.5, 0.8575]], "relaxed_in": "r²SCAN", "starting_structure": "a calculated one from the Alexandria database"}, "values": {"plasma_frequency_eV": 3.98, "rms_fermi_velocity_1e5_m_per_s": 4.75, "resistivity_times_mean_free_path_1e-16_ohm_m2": 16.2, "lowest_plasma_frequency_eV": 3.75, "highest_plasma_frequency_eV": 4.41, "resistivity_times_mean_free_path_along_best_axis_1e-16_ohm_m2": 12.9, "resistivity_times_mean_free_path_along_worst_axis_1e-16_ohm_m2": 18.5}, "ground_state": {"method": "r²SCAN", "program": "dft", "energy_above_hull_meV_per_atom": 18, "magnetic_order": "none"}, "notes_on_the_results": {"notes": ["The plasma frequency is 3.75 eV in the ab plane and 4.41 along c, with a root mean square of 3.98. On their own k-mesh, these sums have 0.59 states per eV and atom at the Fermi level.", "The resistivity times λ is 18.5 × 10⁻¹⁶ Ω m² in the ab plane and 12.9 along c, with a harmonic mean of 16.2."]}, "run_times": {"this_property": ["r²SCAN single point with band energies (10 atoms, 196 k-points, bands at 45 k-points): 23 s on 4 vCPUs (AMD EPYC).", "r²SCAN single point with band energies, 8 runs (10 atoms, 196 k-points): from 8 s (bands at 105 k-points) to 47 s (bands at 1,518 k-points) on 16 vCPUs (AMD EPYC), summing to 2.7 min.", "BoltzTraP2, band interpolation and Boltzmann transport, 5 runs (10 atoms, 6 bands): from 4 s (45 irreducible k-points) to 16 s (1,518 irreducible k-points) on 4 vCPUs (Intel Xeon), summing to 40 s.", "Together these used 48 vCPU-minutes."]}}